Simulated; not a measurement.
{"formula": "BN", "crystal": "cubic BN", "space_group": "F-43m", "property": "how much a point defect lowers the lattice thermal conductivity", "of": {"defect": "H between the atoms", "charge": 1, "unpaired_electrons": 0, "masses_amu": {"H": 1.0}, "1e20_per_cm3_as_percent_of_the_atoms": 0.059}, "series": ["Defects between the atoms in cubic BN, at a charge of +1, as scatterers of heat", "H between the atoms in cubic BN, at each charge, as a scatterer of heat", "H between the atoms in different crystals, at a charge of +1, as a scatterer of heat"], "method": {"programs": "VASP 6.6.1 for the forces, phono3py 4.13 for three-phonon scattering and the Boltzmann equation, FourPhonon 1.3 for four-phonon scattering, and our own scripts for the sum over the three lowest branches, isotope scattering (by Tamura's formula), relaxations, force constants and T-matrix", "steps": ["The defect's spin and starting structure were taken from a separate search of ours in VASP, among several structures. By that search's energies in r²SCAN, set against HSE06's band edges, this is its stable charge for Fermi levels from 0 to 3.92 eV above the valence-band top, in a gap of 5.79 eV.", "It was relaxed in r²SCAN in supercells of 64 and 216 sites, and from r²SCAN's structure in HSE06 and in PBEsol in 64, each at that method's own lattice constants, in a uniform background charge. Since one k-point can distort a defect in the small supercell, r²SCAN relaxed it there with 4 symmetric ones, and the force that one alone then leaves was taken out of the other two methods' relaxations. Its distances and stretching constants are given for the large supercell in r²SCAN, and for the small one in the other two.", "In each of those, force constants were calculated for the guest and its first neighbours, and for any far-moved or spin-bearing atoms and their neighbours, by moves of ±0.02 Å, with symmetry used for equivalent atoms. In r²SCAN's small supercell that was done for the nearest 17 atoms, out to about the second neighbours, and every method takes the outer ones' part from there. HSE06 and PBEsol take the change from the small supercell to the large one from r²SCAN. Further out, to about 7 Å, the change in the force constants comes from the defect's strain and the pure crystal's third-order constants.", "Each phonon's rate of scattering is the T-matrix's, which holds to all orders for one defect in an endless crystal (after Mingo and others, 2010). It's averaged over the defect's orientations, multiplied by the concentration, and added to the phonon's other rates. A rate that is given for a frequency is a weighted mean over the phonons within about 12% of it, each scaled to it as the fourth power (or within about 20% and as the square, for the pure crystal's). So near a sharp resonance it can be far from the rate at that very frequency. Mass and bonds interfere, so their separate parts don't add up to the whole. A resonance here is a frequency at which one scattering channel's phase shift rises through an odd multiple of π/2, where that channel scatters as strongly as it can. It may be sharp or very broad, and is counted only if the shift goes on by at least 0.1π before it falls back. The shifts are found with the crystal's spectrum smoothed over about 0.2% of its highest frequency, so a resonance that needs a sharper feature of that spectrum, such as a flat band's edge, isn't counted. In 200 tests on coarser grids of frequencies and wavevectors, 96% gave the same result within 3%. In the others the lowest resonance moved by up to 60%, or was found on only one grid.", "The pure crystal was relaxed in each method, at 0 K and with no thermal expansion. HSE06's was relaxed in r²SCAN with the hybrid's change in the forces and stress added, as found in a supercell of 64 atoms.", "Its harmonic force constants come from moving each atom by ±0.02 Å, in r²SCAN in a supercell of 216 atoms. HSE06's and PBEsol's are those, plus the method's own difference from r²SCAN in 64 atoms. Each supercell has one k-point, away from Γ, and a cutoff of 420 eV. The dipoles' long-range part has VASP's Born charges in PBEsol, and the electronic permittivity in r²SCAN from our DFT code. It's multiplied by 0.97 in HSE06 and 0.83 in PBEsol, as fitted to their distant force constants.", "Its third- and fourth-order constants were fitted to the forces in small, randomly shaken supercells, in r²SCAN and in PBEsol. HSE06 has no fit of its own. It takes r²SCAN's, with the third order multiplied by 1.06, the ratio of the two methods' cubic forces in one shaken supercell.", "The conductivity is the lattice's alone, with three-phonon, four-phonon and natural isotope scattering, and is a mean over directions unless one is named. Relaxation times were summed over a mesh of 29,791 wavevectors, except in the three lowest branches, which our own script summed over 6,000 distinct ones that crowd towards Γ. There the three- and four-phonon rates are interpolated, with the three-phonon ones near Γ calculated on meshes two and four times as fine. For longer waves than were calculated, both are taken to fall as the square of the frequency. What the full solution of the Boltzmann equation adds to the relaxation times' result was taken from a mesh of 9,261 wavevectors, and the tunnelling between branches was added."], "known_error": "This method missed our pass mark against measurements at 300 K. For 11 impurities that give few free carriers, r²SCAN's added thermal resistivity is typically off by a factor of 1.6, either way, where the mark was 1.5. The worst three are off by 2.5 to 3, and the conductivity itself typically by 22%. Of 21 pairs of their samples that differ clearly, 15 are in the right order. A twelfth impurity gave no result. No interstitial is in that check. It's much worse for dopants that give free carriers. For five in Si, 3C-SiC and GaN, the measured added resistivity is typically four times r²SCAN's, and can be far more, probably because the carriers' own scattering is left out. So these values aren't those of a crystal with that many free carriers. The change in the force constants is cut off beyond the nearest atoms, in every method alike. Against r²SCAN's own forces for a frozen sound wave, on ten dopants, that put the bonds' part of the scattering off by about 10% in the middle of the acoustic band, and by a typical factor of 1.5 (2.7 at worst) at the lowest frequencies tested, either way. Against published calculations of 12 defects, r²SCAN's added resistivity is within 40% for nine. For three shallow dopants it's about two to four times smaller than theirs, which we haven't explained."}, "results": {"r²SCAN": {"mean_conductivity_at_300_K_without_free_carriers_W_per_m_K": {"pure": 788, "1e17 per cm³": 787, "1e18 per cm³": 775, "1e19 per cm³": 690, "1e20 per cm³": 426, "1e21 per cm³": 165}, "defects_per_cm3_that_lower_it_by": {"a tenth": 7.5e+18, "half": 1.3e+20}, "with_1e20_defects_per_cm3": {"fall_at_300_K_percent": 46, "added_thermal_resistivity_at_300_K_m_K_per_kW": 1.1, "conductivity_at_300_K_with_part_of_the_scattering_W_per_m_K": {"the change of the bonds alone, as if the guest had no mass": 440}, "other_conductivities_W_per_m_K": {"at 200 K": {"pure": 1530, "with_defects": 705}, "at 400 K": {"pure": 588, "with_defects": 360}, "at 600 K": {"pure": 414, "with_defects": 292}, "with boundaries that limit free paths to 20 nm, at 300 K": {"pure": 67.5, "with_defects": 59.6}, "with boundaries that limit free paths to 100 nm, at 300 K": {"pure": 216, "with_defects": 153}, "with boundaries that limit free paths to 1000 nm, at 300 K": {"pure": 535, "with_defects": 285}}, "below_which_half_of_the_heat_is_carried_by_relaxation_times_at_300_K": {"frequency_THz": {"pure": 11}, "free_path_nm": {"pure": 270}}, "mean_scattering_rates_of_phonons_at_300_K_per_ns": {"3 THz": {"by_the_defects": 0.2, "by_their_bonds_alone": 0.2, "in_the_pure_crystal": 5.4}, "4 THz": {"by_the_defects": 0.74, "by_their_bonds_alone": 0.69, "in_the_pure_crystal": 9.0}, "6 THz": {"by_the_defects": 6.3, "by_their_bonds_alone": 5.1, "in_the_pure_crystal": 19}, "8 THz": {"by_the_defects": 62, "by_their_bonds_alone": 35, "in_the_pure_crystal": 27}, "12 THz": {"by_the_defects": 110, "by_their_bonds_alone": 91, "in_the_pure_crystal": 39}, "16 THz": {"by_the_defects": 55, "by_their_bonds_alone": 59, "in_the_pure_crystal": 69}}}, "lowest_resonance": {"frequency_THz": 9.4}, "the_guest's_neighbours": [{"to": "1 N", "distance_Å": 1.01, "stretching_constant_eV_per_Å2": 38.2}, {"to": "1 B", "distance_Å": 1.4, "stretching_constant_eV_per_Å2": 5.3}, {"to": "1 N", "distance_Å": 1.74, "stretching_constant_eV_per_Å2": 2.6}, {"to": "2 B", "distance_Å": 1.87, "stretching_constant_eV_per_Å2": 3.8}], "principal_stiffnesses_against_moving_that_atom_alone_eV_per_Å2": {"H": [1.9, 6.5, 44.2]}}, "HSE06": {"mean_conductivity_at_300_K_without_free_carriers_W_per_m_K": {"pure": 879, "1e17 per cm³": 877, "1e18 per cm³": 863, "1e19 per cm³": 761, "1e20 per cm³": 459, "1e21 per cm³": 172}, "defects_per_cm3_that_lower_it_by": {"a tenth": 6.8e+18, "half": 1.1e+20}, "with_1e20_defects_per_cm3": {"fall_at_300_K_percent": 48, "added_thermal_resistivity_at_300_K_m_K_per_kW": 1.0, "conductivity_at_300_K_with_part_of_the_scattering_W_per_m_K": {"the change of the bonds alone, as if the guest had no mass": 479}, "other_conductivities_W_per_m_K": {"at 200 K": {"pure": 1720, "with_defects": 718}, "at 400 K": {"pure": 651, "with_defects": 396}, "at 600 K": {"pure": 460, "with_defects": 327}, "with boundaries that limit free paths to 20 nm, at 300 K": {"pure": 69.4, "with_defects": 62.1}, "with boundaries that limit free paths to 100 nm, at 300 K": {"pure": 226, "with_defects": 164}, "with boundaries that limit free paths to 1000 nm, at 300 K": {"pure": 579, "with_defects": 305}}, "below_which_half_of_the_heat_is_carried_by_relaxation_times_at_300_K": {"frequency_THz": {"pure": 11}, "free_path_nm": {"pure": 310}}, "mean_scattering_rates_of_phonons_at_300_K_per_ns": {"3 THz": {"by_the_defects": 0.27, "by_their_bonds_alone": 0.27, "in_the_pure_crystal": 4.7}, "4 THz": {"by_the_defects": 1.1, "by_their_bonds_alone": 0.99, "in_the_pure_crystal": 8.4}, "6 THz": {"by_the_defects": 12, "by_their_bonds_alone": 9.7, "in_the_pure_crystal": 16}, "8 THz": {"by_the_defects": 170, "by_their_bonds_alone": 120, "in_the_pure_crystal": 23}, "12 THz": {"by_the_defects": 96, "by_their_bonds_alone": 58, "in_the_pure_crystal": 35}, "16 THz": {"by_the_defects": 50, "by_their_bonds_alone": 52, "in_the_pure_crystal": 65}}}, "lowest_resonance": {"frequency_THz": 8.3}, "the_guest's_neighbours": [{"to": "1 N", "distance_Å": 1.01, "stretching_constant_eV_per_Å2": 37.3}, {"to": "1 B", "distance_Å": 1.4, "stretching_constant_eV_per_Å2": 6.6}, {"to": "1 N", "distance_Å": 1.69, "stretching_constant_eV_per_Å2": 2.2}, {"to": "2 B", "distance_Å": 1.84, "stretching_constant_eV_per_Å2": 4.0}], "principal_stiffnesses_against_moving_that_atom_alone_eV_per_Å2": {"H": [1.9, 7.7, 42.2]}}, "PBEsol": {"mean_conductivity_at_300_K_without_free_carriers_W_per_m_K": {"pure": 844, "1e17 per cm³": 842, "1e18 per cm³": 829, "1e19 per cm³": 735, "1e20 per cm³": 441, "1e21 per cm³": 149}, "defects_per_cm3_that_lower_it_by": {"a tenth": 7.1e+18, "half": 1.1e+20}, "with_1e20_defects_per_cm3": {"fall_at_300_K_percent": 48, "added_thermal_resistivity_at_300_K_m_K_per_kW": 1.1, "conductivity_at_300_K_with_part_of_the_scattering_W_per_m_K": {"the change of the bonds alone, as if the guest had no mass": 468}, "other_conductivities_W_per_m_K": {"at 200 K": {"pure": 1640, "with_defects": 607}, "at 400 K": {"pure": 626, "with_defects": 391}, "at 600 K": {"pure": 436, "with_defects": 320}, "with boundaries that limit free paths to 20 nm, at 300 K": {"pure": 69.5, "with_defects": 62.9}, "with boundaries that limit free paths to 100 nm, at 300 K": {"pure": 225, "with_defects": 169}, "with boundaries that limit free paths to 1000 nm, at 300 K": {"pure": 566, "with_defects": 310}}, "below_which_half_of_the_heat_is_carried_by_relaxation_times_at_300_K": {"frequency_THz": {"pure": 11}, "free_path_nm": {"pure": 290}}, "mean_scattering_rates_of_phonons_at_300_K_per_ns": {"3 THz": {"by_the_defects": 0.7, "by_their_bonds_alone": 0.66, "in_the_pure_crystal": 5.2}, "4 THz": {"by_the_defects": 3.4, "by_their_bonds_alone": 3.0, "in_the_pure_crystal": 9.2}, "6 THz": {"by_the_defects": 160, "by_their_bonds_alone": 96, "in_the_pure_crystal": 17}, "8 THz": {"by_the_defects": 63, "by_their_bonds_alone": 99, "in_the_pure_crystal": 23}, "12 THz": {"by_the_defects": 78, "by_their_bonds_alone": 39, "in_the_pure_crystal": 37}, "16 THz": {"by_the_defects": 45, "by_their_bonds_alone": 43, "in_the_pure_crystal": 69}}}, "lowest_resonance": {"frequency_THz": 6.5}, "the_guest's_neighbours": [{"to": "1 N", "distance_Å": 1.04, "stretching_constant_eV_per_Å2": 29.9}, {"to": "1 B", "distance_Å": 1.4, "stretching_constant_eV_per_Å2": 7.3}, {"to": "1 N", "distance_Å": 1.65, "stretching_constant_eV_per_Å2": 1.8}, {"to": "2 B", "distance_Å": 1.84, "stretching_constant_eV_per_Å2": 4.0}], "principal_stiffnesses_against_moving_that_atom_alone_eV_per_Å2": {"H": [1.8, 8.1, 33.3]}}}, "agreement": "At 300 K, 1e20 of these defects per cm³ lower the mean conductivity by 46% in r²SCAN, 48% in HSE06 and 48% in PBEsol. So the methods agree closely on the added resistivity, whose largest value is 1.04 times the smallest. The lowest resonance is at 9.4 THz in r²SCAN, 8.3 THz in HSE06 and 6.5 THz in PBEsol.", "structure": {"host": {"cell_in_Å": {"r²SCAN": {"a": 3.613}, "HSE06": {"a": 3.597}, "PBEsol": {"a": 3.607}}, "sites_in_r²SCAN": [["B", "4a", 0.0, 0.0, 0.0], ["N", "4c", 0.25, 0.25, 0.25]], "starting_structure": "a measured one from the Crystallography Open Database"}, "the_guest's_place_in_r²SCAN_as_fractions_of_the_cell": [0.087, 0.749, 0.587], "nearby_atoms_in_r²SCAN_in_Å_from_the_guest_with_x_along_a_and_y_in_the_plane_of_a_and_b": [["H", 0.0, 0.0, 0.0], ["N", 0.7, 0.16, 0.7], ["B", -0.54, -1.18, -0.54], ["N", -1.23, -0.03, -1.23], ["B", -0.3, 0.98, 1.57], ["B", 1.57, 0.98, -0.3], ["N", -1.21, 1.81, 0.6], ["N", 0.6, 1.81, -1.21], ["N", -1.23, -1.83, 0.57], ["N", 0.57, -1.83, -1.23], ["B", 1.52, -0.91, 1.52], ["B", -2.14, 0.9, -0.3], ["B", -0.3, 0.9, -2.13], ["N", -1.21, 0.01, 2.39], ["N", 2.39, 0.01, -1.21], ["B", -2.13, -0.89, 1.49], ["B", 1.49, -0.89, -2.13], ["B", -0.31, 2.72, -0.31]]}, "notes": {"on all the methods": ["These values are for this defect alone, spread at random, with no clusters or precipitates. The higher concentrations may be far more than the crystal can dissolve.", "A charged defect comes with free carriers or with other defects that balance its charge, and their own scattering is left out, as is any heat that carriers conduct. For a shallow dopant, the free carriers can scatter more than the dopant does.", "The charge's pull on the ions is included only within the supercell. In 16 tests in r²SCAN, carrying it on to 11 Å by Coulomb's law typically raised the added resistivity by about 10% (from −4 to +21%), so it's probably a little low here, unless other charges screen that pull. The rates at the lowest frequencies typically rose by half, and at most nearly threefold, while some others fell. In 56 more tests it moved the lowest resonance by over 10% in about a tenth, and at most by a factor of two.", "Spin–orbit coupling is left out.", "In r²SCAN, the added resistivity at 1e20 per cm³ changes by 1.4% without the finest mesh of wavevectors, by relaxation times, and by 0.16% if the second neighbours' own force constants come from the strain alone.", "In the small supercell, one k-point leaves a force of up to 0.19 eV/Å in r²SCAN on the structure that was relaxed with several. So the defect feels its periodic images strongly there, and the other methods' differences from r²SCAN are less sure.", "The pure crystal's own force constants and scattering rates were calculated once beforehand, in 86 core-hours, which the runs below leave out.", "VASP prints its BRMIX warning once in a charged cell's first, rough run, since that starts from neutral atoms' density. That one is harmless."], "on r²SCAN": ["The guest is held so loosely that it would move by 0.16 Å (root mean square) along its softest direction at 300 K, against 0.04 Å in the pure crystal. Harmonic force constants describe that poorly, so these values are rough."], "on HSE06": ["The guest is held so loosely that it would move by 0.16 Å (root mean square) along its softest direction at 300 K, against 0.04 Å in the pure crystal. Harmonic force constants describe that poorly, so these values are rough.", "Left free, it lost some of the symmetry of r²SCAN's structure in the small supercell, but gained under 1 meV by that. The single k-point lacks that symmetry too and is the likely cause, so it was relaxed again with the symmetry held, and that is the structure used."], "on PBEsol": ["The guest is held so loosely that it would move by 0.16 Å (root mean square) along its softest direction at 300 K, against 0.04 Å in the pure crystal. Harmonic force constants describe that poorly, so these values are rough.", "Left free, it lost some of the symmetry of r²SCAN's structure in the small supercell, but gained under 1 meV by that. The single k-point lacks that symmetry too and is the likely cause, so it was relaxed again with the symmetry held, and that is the structure used."]}, "run_times": ["r²SCAN relaxation in VASP (65 atoms): 231 s on 32 vCPUs (AMD EPYC).", "r²SCAN relaxation in VASP, 2 runs (65 to 217 atoms): 31 to 934 s each on 16 vCPUs (AMD EPYC, Intel Xeon).", "r²SCAN force constants in VASP, 4 runs (65 to 217 atoms): 1,196 to 2,200 s each on 16 vCPUs (AMD EPYC, Intel Xeon).", "the change in the force constants, and the supercell's stability, 4 runs: 1 to 2 s each on 4 vCPUs (AMD EPYC, Intel Xeon).", "the change in the force constants, matched between the supercells, 3 runs: 1 to 2 s each on 4 vCPUs (Intel Xeon).", "the T-matrix, and the Boltzmann equation in phono3py, 3 runs: 354 to 396 s each on 16 vCPUs (AMD EPYC).", "the scattering's phase shifts, for any resonances, 3 runs: 63 to 70 s each on 16 vCPUs (Intel Xeon).", "HSE06 relaxation in VASP, 2 runs (65 atoms): 188 to 223 s each on 16 vCPUs (Intel Xeon).", "HSE06 force constants in VASP (65 atoms): 1,124 s on 16 vCPUs (Intel Xeon).", "PBEsol relaxation in VASP, 2 runs (65 atoms): 55 to 65 s each on 16 vCPUs (AMD EPYC).", "PBEsol force constants in VASP (65 atoms): 188 s on 16 vCPUs (AMD EPYC)."]}